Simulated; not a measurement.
{"formula": "Rb2PbTh2Te6", "space_group": "C2/m", "property": "lattice thermal conductivity", "of": {"temperature_K": 300}, "method": {"name": "the phonons' Boltzmann equation with three-phonon, four-phonon and isotope scattering, and wave-like tunnelling between branches, on forces from r²SCAN+rVV10", "program": "The DFT code, phono3py 4.13 and FourPhonon 1.3, with our own scripts for the force constants", "known_error": "In our test of r²SCAN near 300 K on 44 crystals that are bonded in three dimensions, it lay typically 13% above single crystals' measured values and 50% above polycrystals', and one in ten was off by a factor of 2."}, "notes": ["The crystal is taken as perfectly ordered, and any mixing of its elements on one kind of site, as in a solid solution, would usually lower the conductivity, and greatly if their masses differ widely.", "The conductivity is a mean over directions, for the perfect lattice as it is at 0 K, whether or not that survives to this temperature.", "The force constants were fitted to the forces in 128 randomly displaced supercells, with Born charges found by perturbation theory with r²SCAN.", "The strongest bonds set the cubic forces' share, which says little of a loosely held atom.", "The carriers' medians are weighted by the heat that each mode carries, and that of the free path needn't be the product of the other two. These medians follow whichever modes still carry the heat, so more scattering can raise them.", "The carriers' speed along a direction is only its part that way, and the figures that name no direction are of the mean.", "Branches are counted from the lowest at each wavevector.", "The phonons' mesh has 810 wavevectors, and a listed mode's share of the heat is that of all its equivalent wavevectors together. The modes nearest Γ also stand for the longer waves that the mesh misses, so their shares, and those of the lowest frequencies, depend on the mesh.", "Tunnelling between branches is in the conductivity, and is left out of the shares of the heat and of the medians.", "An element's sites are numbered in the order in which the structure lists them.", "Wavevectors q are in the reciprocal axes of the conventional cell.", "The vibrations are calculated without spin–orbit coupling, which can shift them with such heavy atoms.", "The remaining notes are on the crystal's structure and ground state.", "The gap in r²SCAN+rVV10 is typically 20 to 30% too narrow, by our tests.", "With spin–orbit coupling a gap in r²SCAN+rVV10 is usually too narrow, so it needn't be nearer the real one than the gap without."], "values": {"conductivity_W_per_m_K": 0.91, "conductivity_by_axis_W_per_m_K": {"a": 1.2, "b": 0.99, "c": 0.61}, "principal_conductivities_W_per_m_K": [0.54, 0.99, 1.2], "isotopically_pure_conductivity_W_per_m_K": 0.92, "conductivity_in_100_nm_grains_W_per_m_K": 0.7, "conductivity_by_axis_within_one_100_nm_grain_W_per_m_K": {"a": 0.9, "b": 0.78, "c": 0.48}, "frequency_below_which_heat_is_carried_in_100_nm_grains_cm-1": {"50%": 28, "90%": 67}, "percent_of_heat_by_the_lowest_three_branches_in_100_nm_grains": 64, "lattice_thermal_diffusivity_mm2_per_s": 0.95, "isochoric_heat_capacity_MJ_per_m3_K": 0.96, "heat_carriers": {"median_free_path_nm": 19, "median_speed_km_per_s": 1.3, "median_lifetime_ps": 14, "percent_of_heat_capacity_that_carries_half_the_heat": 1.5}, "heat_carriers_along_the_best_direction": {"median_speed_km_per_s": 1.1, "median_lifetime_ps": 15, "percent_of_heat_capacity_that_carries_half_the_heat": 0.9}, "heat_carriers_along_the_worst_direction": {"median_speed_km_per_s": 0.71, "median_lifetime_ps": 15, "percent_of_heat_capacity_that_carries_half_the_heat": 0.84}, "frequency_below_which_heat_is_carried_cm-1": {"50%": 24, "90%": 58}, "percent_of_heat_by_frequency_cm-1": {"0 to 10": 12, "10 to 20": 28, "20 to 30": 25, "30 to 40": 12, "40 to 50": 9, "50 to 60": 4, "60 to 70": 2, "70 to 80": 2, "over 80": 5}, "percent_of_heat_by_branch": {"1": 24, "2": 24, "3": 24, "4": 4, "5": 4, "6": 3, "7 to 33": 17}, "modes_that_carry_the_most_heat": [{"branch": 3, "at": "q = (1/9, 0, 0)", "equivalent_wavevectors": 2, "frequency_cm-1": 13, "speed_km_per_s": 2.8, "lifetime_ps": 85, "percent_of_heat": 3.3}, {"branch": 1, "at": "q = (1/9, 0, −1/9)", "equivalent_wavevectors": 2, "frequency_cm-1": 7, "speed_km_per_s": 1.4, "lifetime_ps": 310, "percent_of_heat": 2.8}, {"branch": 3, "at": "q = (0, 1/5, 0)", "equivalent_wavevectors": 2, "frequency_cm-1": 14, "speed_km_per_s": 2.8, "lifetime_ps": 61, "percent_of_heat": 2.5}, {"branch": 3, "at": "q = (0, 0, 1/9)", "equivalent_wavevectors": 2, "frequency_cm-1": 10, "speed_km_per_s": 2.2, "lifetime_ps": 81, "percent_of_heat": 1.6}, {"branch": 3, "at": "q = (1/9, 1/5, 0)", "equivalent_wavevectors": 4, "frequency_cm-1": 20, "speed_km_per_s": 2.8, "lifetime_ps": 21, "percent_of_heat": 1.4}, {"branch": 2, "at": "q = (0, 1/5, 1/9)", "equivalent_wavevectors": 4, "frequency_cm-1": 10, "speed_km_per_s": 1.9, "lifetime_ps": 48, "percent_of_heat": 1.4}, {"branch": 3, "at": "q = (0, 1/5, 1/9)", "equivalent_wavevectors": 4, "frequency_cm-1": 17, "speed_km_per_s": 2.7, "lifetime_ps": 20, "percent_of_heat": 1.2}, {"branch": 2, "at": "q = (1/9, 1/5, 0)", "equivalent_wavevectors": 4, "frequency_cm-1": 11, "speed_km_per_s": 2.0, "lifetime_ps": 36, "percent_of_heat": 1.2}], "heat_capacity_weighted_anharmonic_linewidth_percent_of_frequency": 2.6, "cubic_forces_at_classical_thermal_displacements_percent_of_harmonic": 23, "four_phonon_percent_of_heat_carrying_phonons_scattering": 10, "tunnelling_percent_of_conductivity": 10}, "structure": {"cell": {"a": 7.936, "b": 13.784, "c": 8.891, "beta": 106.56}, "sites": [["Rb", "4g", 0, 0.1609, 0], ["Pb", "2c", 0, 0, 0.5], ["Th", "4h", 0, 0.3333, 0.5], ["Te", "4i", 0.2829, 0, 0.2924], ["Te", "8j", 0.2394, 0.1726, 0.7065]], "relaxed_in": "r²SCAN+rVV10", "starting_structure": "a calculated one from the Alexandria database"}, "ground_state": {"method": "r²SCAN+rVV10", "program": "dft", "energy_above_hull_meV_per_atom": 5, "magnetic_order": "none"}, "notes_on_the_results": {"notes": ["The direction of the lowest principal value lies 3° from the normal to a and b.", "The conductivity would be 11% higher without four-phonon scattering, and unchanged in the relaxation-time approximation.", "Our own correction for the longest sound waves, which phono3py's mesh samples poorly, gives 10% of the conductivity.", "The grains' walls are taken to scatter every phonon. The conductivity in grains includes 0.09 W/(m K) of tunnelling, which was calculated again with the walls' scattering added to the modes' widths. The values by axis within one grain include tunnelling.", "Tunnelling isn't calculated again for the mean values without four-phonon scattering and with one isotope of each element, but is held at 0.09 W/(m K).", "By the fitted force constants, the lowest optical mode at Γ is 36 cm⁻¹, with 43% of its kinetic energy on Pb, 38% on Te (19% on Te1 and 19% on Te2) and 14% on Th; and the lowest mode of the waves that double the cell, at q = (0, 0, 1/2), is 19 cm⁻¹, moving the atoms mostly along b, with 47% of its kinetic energy on Te (31% on Te2 and 16% on Te1), 38% on Th and 14% on Pb. Under 40 cm⁻¹ the fit can be off by tens of cm⁻¹, and can hide a weak instability. A mode can be low because its atoms are heavy, so these shares needn't show which atom is held most loosely.", "A separate calculation of its harmonic spectrum, by frozen waves, found no imaginary mode at its own wavevectors."]}, "run_times": {"this_property": ["Drawing of randomly displaced supercells: 1 s on 4 vCPUs (AMD EPYC).", "r²SCAN+rVV10 single point, 132 runs: from 6 s (33 atoms, 4 k-points) to 59 s (55 atoms, 2×2×2 k-mesh) on 16 vCPUs, summing to 39 min.", "r²SCAN DFPT permittivity and Born charges with their ground state (11 atoms, 40 k-points, further k-points of its own for the field's response): 60 s on 16 vCPUs (Intel Xeon).", "phono3py and FourPhonon, phonon Boltzmann transport with three-phonon scattering and randomly sampled four-phonon processes, after a fit of force constants to given forces (11 atoms, 810 three-phonon q-points): 6.0 min on 16 vCPUs (AMD EPYC).", "Together these used 12 vCPU-hours."]}}